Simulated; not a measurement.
{"formula": "Ra2Pt3O8", "space_group": "C2/m", "property": "relaxed structure and formation energy", "method": {"name": "r²SCAN", "program": "our DFT code", "known_error": "On oxides and halides in our tests, it missed measured formation enthalpies by 0.07 eV per atom and volumes by 1% on average."}, "notes": ["A learned potential took the relaxation's first steps, and DFT finished it. No distortion of lower symmetry was looked for, except any that an order of spins or orbitals brings, so the crystal may be unstable against one.", "The values with spin–orbit coupling rest on a further run, with no atom moved. All the others leave it out. In our tests on six compounds, our DFT code and VASP differed by 0.01 eV per atom on average in the coupling's effect on the formation energy.", "The hull is built from a list of measured and predicted phases of these elements, in the same method. Most of those were relaxed by a learned potential and then loosely by DFT, which in a few left the potential's cell as it was.", "In our tests the cohesive energies of 22 transition metals missed by 0.4 eV per atom on average, and a compound carries its elements' errors in proportion.", "A label such as Pt1 counts that element's sites, in the structure's order.", "The formation energy is relative to bcc Ra, fcc Pt and O₂ molecules.", "Rough estimates, from structures that learned potentials relaxed, put some other structures of this formula higher, and DFT didn't calculate them.", "Nearly all the compounds of Ra from which the hull is built are copies of like elements' compounds, so a missing competing phase is likelier than usual.", "Radium has no stable isotope, so this crystal is radioactive."], "caution": "Some of these results are doubtful; see the notes after them.", "structure": {"cell": {"a": 12.665, "b": 6.373, "c": 5.469, "beta": 109.85}, "sites": [["Ra", "4i", 0.2816, 0, 0.8239], ["Pt", "2a", 0, 0, 0], ["Pt", "4h", 0, 0.2515, 0.5], ["O", "4i", 0.0816, 0, 0.3961], ["O", "4i", 0.4111, 0, 0.5474], ["O", "8j", 0.0892, 0.2209, 0.8847]], "relaxed_in": "r²SCAN", "before_relaxation": {"source": "a guess, made by putting other elements into another crystal's structure, with its cell estimated from like compounds, by learned potentials and a fit to DFT's volumes", "space_group": "C2/m", "cell": {"a": 12.401, "b": 6.462, "c": 5.517, "beta": 110.17}, "sites": [["Ra", "4i", 0.2857, 0, 0.8187], ["Pt", "2a", 0, 0, 0], ["Pt", "4h", 0, 0.2506, 0.5], ["O", "4i", 0.0839, 0, 0.3985], ["O", "4i", 0.4045, 0, 0.5207], ["O", "8j", 0.0902, 0.2188, 0.884]]}}, "values": {"formation_energy_eV_per_atom": -1.375, "energy_above_hull_meV_per_atom": 54, "cohesive_energy_eV_per_atom": 4.66, "band_gap_eV": 1.04, "gap_is_direct": false, "least_direct_gap_eV": 1.13, "density_g_per_cm3": 9.32, "volume_Å3_per_atom": 15.97, "magnetic_order": "none", "formation_energy_with_spin_orbit_eV_per_atom": -1.401, "band_gap_with_spin_orbit_eV": 1.12, "least_direct_gap_with_spin_orbit_eV": 1.2, "dimensions_of_bonding": 3, "is_polar": false, "nearest_neighbours_Å": {"Pt–O": 2.01, "Ra–O": 2.57}, "neighbours": {"Ra": "6 O at 2.57 to 2.93 Å [distorted RaO₆ trigonal prism; 1 more O at 3.73 Å]", "Pt1": "6 O (4 at 2.03 and 2 at 2.06 Å) [PtO₆ octahedron, angles 79 to 101°]", "Pt2": "6 O (2 at 2.01, 2 at 2.03 and 2 at 2.09 Å) [PtO₆ octahedron, angles 76 to 103°]", "O1": "3 Pt (1 at 2.06 and 2 at 2.09 Å) and 1 Ra at 2.80 Å", "O2": "2 Pt at 2.01 Å (104° apart) and 1 Ra at 2.58 Å", "O3": "2 Pt at 2.03 Å (102° apart) and 2 Ra at 2.57 and 2.93 Å"}, "shortest_distances_of_other_pairs_Å": {"Pt–Pt": 3.17, "Ra–Pt": 3.76, "Ra–Ra": 3.94}, "lowest_mixture_of_other_formulas": [{"formula": "RaPtO3", "space_group": "P6_3mc", "share_of_atoms": 0.769, "formation_energy_eV_per_atom": -1.671, "structure_is_by_analogy": true}, {"formula": "PtO2", "space_group": "Pnnm", "share_of_atoms": 0.231, "formation_energy_eV_per_atom": -0.625, "structure_is_from": "the Materials Project"}], "energy_above_that_mixture_meV_per_atom": 54}, "notes_on_the_results": {"notes": ["Through its 6 O, Ra shares edges with 2 Ra and 3 Pt, and corners with 7 Pt. Through its 6 O, Pt1 shares edges with 2 Ra and 4 Pt, and corners with 6 Ra. Through its 6 O, Pt2 shares edges with 2 Ra and 4 Pt, and corners with 4 Ra.", "The relaxed crystal is itself among the listed phases, one built by analogy with a form of Ba₂Pt₃O₈.", "No moments survive from a start with parallel spins.", "The band gap is indirect, from the zone-boundary point k = (0, 0, 0.5) to a point near k = (0.2, 0.41, −0.43). The least direct gap lies at a point near k = (0, 0.22, 0.5). Here k is in the reciprocal axes of the conventional cell.", "In our tests on compounds of Rh, Ir, Pd, Pt or Au with oxygen or a halogen, so narrow a gap in r²SCAN was typically 45 to 65% narrower than HSE06's, which may itself be too wide."]}, "run_times": {"relaxation_and_ground_state": ["The learned potential PET-MAD, first guess at the structure, which DFT may not use (13 atoms): 15 s on 4 vCPUs (AMD EPYC).", "Our DFT code, r²SCAN single point, 3 runs (13 atoms): from 16 s (30 k-points) to 55 s (48 k-points, spin-polarised) on 4 vCPUs (Intel Xeon), summing to 2.0 min.", "Our DFT code, r²SCAN relaxation (13 atoms, 100 k-points, 7 steps): 54 s on 16 vCPUs (Intel Xeon).", "Our DFT code, r²SCAN single point with band energies (13 atoms, 48 k-points, bands at 109 k-points): 21 s on 16 vCPUs (Intel Xeon).", "Our DFT code, r²SCAN single point with band energies (13 atoms, 48 k-points, bands at 29 k-points): 41 s on 4 vCPUs (Intel Xeon).", "Our DFT code, r²SCAN+SOC single point with band energies (13 atoms, 30 k-points, bands at 13 k-points): 48 s on 16 vCPUs (Intel Xeon).", "Together these used 45 vCPU-minutes."]}}